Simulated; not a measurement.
{"formula": "MgNiAl2", "space_group": "Pnma", "property": "Bader charges", "method": {"name": "r²SCAN, with Bader's analysis of the density", "program": "our DFT code", "known_error": "In our tests on over 100 crystals, our DFT code's and VASP's mean charges of an element differed by 0.01 e in the median, and by about 0.3 e at most, in perchlorates, where our DFT code's match a calculation with all the electrons."}, "notes": ["Sites are numbered by element in the order of the structure's list, and are given only where an element's atoms differ by 0.05 e or more.", "A Bader charge is not an oxidation state: in a salt it's usually smaller, and in an alloy it also counts how the atoms share the space.", "Our own script averages the atoms' charges, and gives any maximum of the density on a bond between two like atoms of a non-metal or metalloid to those atoms.", "Electrons between the atoms, as in an electride, count as an atom's unless the density has a maximum there."], "values": {"mean_charges_e": {"Mg": 1.58, "Ni": -3.62, "Al": 1.02}, "charges_of_unlike_sites_e": {"Ni1": -3.56, "Ni2": -3.68, "Al1": 0.93, "Al2": 1.12}, "mean_basin_volumes_Å3": {"Mg": 6.1, "Ni": 30.5, "Al": 12.6}}, "structure": {"cell": {"a": 14.057, "b": 7.129, "c": 4.937}, "sites": [["Mg", "4c", 0.1077, 0.25, 0.2466], ["Mg", "4c", 0.3639, 0.25, 0.5469], ["Ni", "4c", 0.1885, 0.25, 0.7622], ["Ni", "4c", 0.4308, 0.25, 0.0411], ["Al", "8d", 0.0389, 0.0588, 0.7406], ["Al", "8d", 0.2111, 0.5571, 0.5515]], "relaxed_in": "r²SCAN", "starting_structure": "a calculated one from the Alexandria database"}, "ground_state": {"method": "r²SCAN", "program": "our DFT code", "energy_above_hull_meV_per_atom": 22, "magnetic_order": "none"}, "run_times": {"this_property": ["Our DFT code, r²SCAN single point with Bader charges (32 atoms, 180 k-points): 29 s on 16 vCPUs (AMD EPYC)."]}}